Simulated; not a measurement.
{"formula": "Ba2HgSbP", "space_group": "P2_1/m", "property": "spin–orbit splittings at the band edges", "method": {"name": "r²SCAN with spin–orbit coupling", "program": "dft", "known_error": "In our tests on 11 semiconductors with no atom heavier than tellurium, r²SCAN's split-off energies were typically 5% under the measured ones (in Carrier and Wei, arXiv:cond-mat/0403409), while its gaps are usually too narrow, and its spin splittings have had only one test against measurement (Sakano et al., arXiv:1205.3005)."}, "notes": ["The bands, and so the gap, were made self-consistent with spin–orbit coupling, with no atom moved.", "The crystal has an inversion, which with time reversal keeps every level twofold, so no band's spins are split.", "Coordinates of k are in the reciprocal axes of the conventional cell."], "caution": "The crystal's structure or ground state is in some doubt; see the notes after the results.", "values": {"r²SCAN_gap_without_the_coupling_eV": 0.48, "r²SCAN_gap_with_the_coupling_eV": 0.43, "valence_top_at": "Γ", "conduction_bottom_at": "near k = (0.29, 0.5, −0.17)", "valence_spin_splitting_meV": 0, "valence_spin_splitting_coefficient_α_eV_Å": 0, "conduction_spin_splitting_meV": 0, "conduction_spin_splitting_coefficient_α_eV_Å": 0}, "structure": {"cell": {"a": 7.942, "b": 4.709, "c": 9.798, "beta": 106.19}, "sites": [["Ba", "2e", 0.1886, 0.25, 0.3957], ["Ba", "2e", 0.2311, 0.25, 0.9714], ["Hg", "2e", 0.5169, 0.25, 0.7357], ["Sb", "2e", 0.6921, 0.25, 0.303], ["P", "2e", 0.8397, 0.25, 0.8256]], "relaxed_in": "r²SCAN+rVV10", "starting_structure": "a calculated one from the Alexandria database"}, "ground_state": {"method": "r²SCAN+rVV10", "program": "dft", "energy_above_hull_meV_per_atom": 12, "magnetic_order": "none"}, "notes_on_the_results": {"notes": ["Without the coupling, neither edge is a threefold level that lies clear of the other bands, so no split-off energy is given.", "The remaining notes are on the crystal's structure and ground state.", "In r²SCAN+rVV10, a gap as narrow as this crystal's is often half the real one, or less."]}, "run_times": {"this_property": ["r²SCAN single point, 2 runs (10 atoms): 12 s (32 k-points) and 17 s (120 k-points) on 4 vCPUs.", "r²SCAN single point with band energies (10 atoms, 72 k-points, bands at 119 k-points): 11 s on 16 vCPUs (Intel Xeon).", "r²SCAN single point with band energies, 2 runs (10 atoms, 72 k-points): 16 s (bands at 10 k-points) and 25 s (bands at 15 k-points) on 4 vCPUs.", "r²SCAN+SOC single point with band energies (10 atoms, 48 k-points, with a search for the band edges over many further k-points): 39 s on 16 vCPUs (Intel Xeon).", "Together these used 18 vCPU-minutes."]}}